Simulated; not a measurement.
{"formula": "Cu5ZnAl2", "space_group": "I4/mmm", "property": "optical response and colour of a metal", "method": {"name": "r²SCAN", "program": "dft", "known_error": "In our tests on 21 metals, its reflectance near 633 nm missed the measured one by 4 percentage points in the median, but by 19 to 28 in copper, TiN and AuAl₂, and in an earlier test by 38 in VN."}, "notes": ["The spectrum is that of independent particles, without local fields or spin–orbit coupling. The free electrons' damping isn't calculated, but taken as 0.1 eV. The transitions between bands are smeared by 0.1 eV, and their lifetimes, which would smooth peaks and dips, are left out.", "A reflectance is a flat surface's at normal incidence, and the colour is that of its mirror reflection in daylight. They and ε are means over polarisations. The film is free-standing and has that mean ε, and the sunlight is AM1.5G. The sphere is far smaller than the wavelength, and a value for a range is a mean over photon energy. The dip is the lowest clear local minimum from 390 to 750 nm, and its place is only rough.", "r²SCAN puts the filled d bands of Cu too high, so any transitions from them begin too low, in a true metal by some tenths of an eV.", "The lowest plasmon is taken as the first energy at which ε₁ rises through zero with an ε₂ under 2, or under 5 if that zero is sharp. The strongest peak of energy loss can lie far higher. Over 8 eV ε₁ often grazes zero, so the plasmon can be many eV wide, and another zero could have counted. Its energy hasn't been tested against measurement."], "caution": "The crystal's structure or ground state is in some doubt; see the notes after the results.", "structure": {"cell": {"a": 4.185, "c": 11.304}, "sites": [["Cu", "2a", 0, 0, 0], ["Cu", "8g", 0, 0.5, 0.1236], ["Zn", "2b", 0, 0, 0.5], ["Al", "4e", 0, 0, 0.2465]], "relaxed_in": "r²SCAN", "starting_structure": "a calculated one from the Alexandria database"}, "values": {"unscreened_plasma_energy_of_free_electrons_eV": 8.26, "least_unscreened_plasma_energy_over_polarisations_eV": 8.19, "polarisation_of_plasmon_and_onset": "none, as they are those of the mean ε", "lowest_plasmon_eV": 15.45, "interband_onset_eV": null, "reflectance_percent": {"450 nm": 54, "550 nm": 47, "633 nm": 67, "650 nm": 73}, "permittivity_at_633_nm": {"ε1": -7.4, "ε2": 7.0}, "dip_in_reflectance": {"wavelength_nm": 570, "reflectance_percent": 45}, "interband_ε2": {"0.5 eV": 30, "0.75 eV": 25, "1 eV": 20, "1.25 eV": 10, "1.5 eV": 7.3, "2 eV": 6.5, "3 eV": 14, "5 eV": 6.1}, "plasmonic_quality_−ε1/ε2_at_633_nm": 1.1, "colour_CIELAB": {"L*": 76, "a*": 10, "b*": -4, "C*": 10}, "sunlight_absorbed_by_an_opaque_piece_percent": 26, "daylight_through_a_10_nm_film_percent": 37, "width_of_hyperbolic_range_eV": 0.0, "absorption_of_a_small_sphere_in_water_um2_per_um3": {"400 to 700 nm": 20, "700 to 1350 nm": 2.2}, "mean_interband_ε2_from_800_to_2500_nm": 18}, "ground_state": {"method": "r²SCAN", "program": "dft", "energy_above_hull_meV_per_atom": 36, "magnetic_order": "none"}, "notes_on_the_results": {"notes": ["The free electrons' plasma energy is 8.26 eV (8.3 across c and 8.2 along c). With the transitions between bands, the lowest plasmon lies at 15.45 eV, where the mean ε₁ rises through zero and ε₂, with the free electrons' part, is 0.80.", "Up to 8 eV, the mean ε₂ of the transitions between bands has a local peak of 16 at 2.8 eV. It is already over 1 at 0.3 eV, the lowest energy that is looked at, so no onset is given. A clear window, in which it stays under 1 just above the plasmon, is looked for only where the plasmon lies under 5 eV.", "At 633 nm, depending on the polarisation, it reflects 65% across c and 71% along c, a contrast of 5 points by the unrounded values.", "Between 0.5 and 5 eV, a small sphere of it in water absorbs with its most prominent peak at 2.00 eV, where its cross-section for each volume is 33 μm² per μm³ and ε is −3.9 + 3.6i for the polarisation that absorbs most. By 5 eV that cross-section has risen further, to 87. The sphere's plasmon needs ε₁ near −3.5 and a small ε₂.", "From 2.12 eV to 2.77 eV, ε₁ is negative for one polarisation and positive for another. But to count as hyperbolic it has to be larger in size than ε₂ in both, and no such range is 0.05 eV wide. Within that stretch it comes nearest at 2.20 eV, where ε is −3.0 + 12i across c and 2.2 + 8.0i along c.", "The remaining notes are on the crystal's structure and ground state.", "Another structure of this formula, one from OQMD in space group I4_1/amd, lies 11 meV per atom below the crystal."]}, "run_times": {"this_property": ["r²SCAN single point with independent-particle optics (8 atoms, 576 k-points, 91 bands, k·p interpolation between the k-points): 56 s on 4 vCPUs (Intel Xeon)."]}}